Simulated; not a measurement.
{"formula": "Fe3(PO4)2", "space_group": "P2_1/c", "property": "lattice thermal conductivity", "of": {"temperature_K": 600}, "method": {"name": "the phonons' Boltzmann equation with three-phonon, four-phonon and isotope scattering but none by spins, and wave-like tunnelling between branches, on forces from r²SCAN+U", "program": "The DFT code, phono3py 4.13 and FourPhonon 1.3, with our own scripts for the force constants", "known_error": "In our test of r²SCAN near 300 K on 7 crystals with such strongly damped phonons, it was typically a factor of 1.4 from the measured value, and mostly too low. None of those was a metal or a magnet, or held hydrogen."}, "notes": ["The conductivity is a mean over directions, for the perfect lattice as it is at 0 K, whether or not that survives to this temperature.", "The force constants were fitted to the forces in 70 randomly displaced supercells, with Born charges found by perturbation theory with PBEsol+U, on the crystal as relaxed in that, with a U of 3.5 eV on Fe.", "The strongest bonds set the cubic forces' share, which says little of a loosely held atom.", "The carriers' medians are weighted by the heat that each mode carries, and that of the free path needn't be the product of the other two. These medians follow whichever modes still carry the heat, so more scattering can raise them.", "Branches are counted from the lowest at each wavevector.", "The phonons' mesh has 189 wavevectors, and a listed mode's share of the heat is that of all its equivalent wavevectors together. The modes nearest Γ also stand for the longer waves that the mesh misses, so their shares, and those of the lowest frequencies, depend on the mesh.", "Tunnelling between branches is in the conductivity, and is left out of the shares of the heat and of the medians.", "The grains' walls are taken to scatter every phonon. The values by axis within one grain have the bulk crystal's tunnelling.", "An element's sites are numbered in the order in which the structure lists them.", "The heat capacity and the diffusivity too are the vibrations' alone.", "Wavevectors q are in the reciprocal axes of the conventional cell.", "The remaining notes are on the crystal's structure and ground state.", "In our tests on oxides, the gap in r²SCAN with a U missed measured ones by 0.5 eV on average, and was about as often too wide as too narrow.", "r²SCAN+U can choose the wrong magnetic order, or give one to a crystal that really has none."], "caution": "Some of these results are doubtful; see the notes after them.", "values": {"conductivity_W_per_m_K": 2.5, "conductivity_by_axis_W_per_m_K": {"a": 2.5, "b": 2.7, "c": 2.2}, "principal_conductivities_W_per_m_K": [1.9, 2.7, 2.8], "isotopically_pure_conductivity_W_per_m_K": 2.5, "conductivity_in_100_nm_grains_W_per_m_K": 2.1, "conductivity_by_axis_within_one_100_nm_grain_W_per_m_K": {"a": 2.1, "b": 2.4, "c": 2.0}, "frequency_below_which_heat_is_carried_in_100_nm_grains_cm-1": {"50%": 69, "90%": 201}, "percent_of_heat_by_the_lowest_three_branches_in_100_nm_grains": 66, "lattice_thermal_diffusivity_mm2_per_s": 0.79, "isochoric_heat_capacity_MJ_per_m3_K": 3.12, "heat_carriers": {"median_free_path_nm": 14, "median_speed_km_per_s": 3.0, "median_lifetime_ps": 3.6, "percent_of_heat_capacity_that_carries_half_the_heat": 0.69}, "frequency_below_which_heat_is_carried_cm-1": {"50%": 63, "90%": 183}, "percent_of_heat_by_frequency_cm-1": {"0 to 50": 31, "50 to 100": 45, "100 to 150": 11, "150 to 200": 5, "200 to 250": 3, "250 to 300": 1, "over 300": 4}, "percent_of_heat_by_branch": {"1": 27, "2": 28, "3": 16, "4": 6, "5": 4, "6": 1, "7 to 78": 18}, "modes_that_carry_the_most_heat": [{"branch": 2, "at": "q = (0, 1/9, 1/3)", "equivalent_wavevectors": 4, "frequency_cm-1": 45, "speed_km_per_s": 3.4, "lifetime_ps": 12, "percent_of_heat": 3.7}, {"branch": 2, "at": "q = (1/7, 1/9, 0)", "equivalent_wavevectors": 4, "frequency_cm-1": 42, "speed_km_per_s": 3.7, "lifetime_ps": 12, "percent_of_heat": 3.5}, {"branch": 3, "at": "q = (0, 1/9, 0)", "equivalent_wavevectors": 2, "frequency_cm-1": 51, "speed_km_per_s": 6.2, "lifetime_ps": 7.3, "percent_of_heat": 3.3}, {"branch": 3, "at": "q = (1/7, 0, 0)", "equivalent_wavevectors": 2, "frequency_cm-1": 51, "speed_km_per_s": 6.4, "lifetime_ps": 6.4, "percent_of_heat": 3.2}, {"branch": 2, "at": "q = (1/7, 0, 0)", "equivalent_wavevectors": 2, "frequency_cm-1": 24, "speed_km_per_s": 3.0, "lifetime_ps": 27, "percent_of_heat": 3.0}, {"branch": 1, "at": "q = (0, 1/9, 0)", "equivalent_wavevectors": 2, "frequency_cm-1": 21, "speed_km_per_s": 2.8, "lifetime_ps": 29, "percent_of_heat": 2.6}, {"branch": 1, "at": "q = (1/7, 1/9, 0)", "equivalent_wavevectors": 4, "frequency_cm-1": 36, "speed_km_per_s": 3.3, "lifetime_ps": 9.5, "percent_of_heat": 2.2}, {"branch": 3, "at": "q = (1/7, 1/9, 0)", "equivalent_wavevectors": 4, "frequency_cm-1": 67, "speed_km_per_s": 5.6, "lifetime_ps": 3.2, "percent_of_heat": 2.2}], "heat_capacity_weighted_anharmonic_linewidth_percent_of_frequency": 4.9, "cubic_forces_at_classical_thermal_displacements_percent_of_harmonic": 20, "four_phonon_percent_of_heat_carrying_phonons_scattering": 15, "tunnelling_percent_of_conductivity": 24}, "structure": {"cell": {"a": 6.051, "b": 4.805, "c": 10.446, "beta": 90.87}, "sites": [["Fe", "2a", 0, 0, 0], ["Fe", "4e", 0.2645, 0.0166, 0.7175], ["P", "4e", 0.2382, 0.5654, 0.8992], ["O", "4e", 0.0286, 0.7104, 0.8375], ["O", "4e", 0.2204, 0.2472, 0.8968], ["O", "4e", 0.2479, 0.6817, 0.0362], ["O", "4e", 0.4282, 0.6723, 0.8166]], "relaxed_in": "r²SCAN+U (U = 2.5 eV on Fe)", "starting_structure": "a measured one from the Crystallography Open Database"}, "ground_state": {"method": "r²SCAN+U", "program": "dft", "energy_above_hull_meV_per_atom": 0, "magnetic_order": "ferrimagnetic", "kind_of_order_is_decided_in_this_method": false}, "notes_on_the_results": {"notes": ["The direction of the lowest principal value lies 37° from c.", "The forces are those of the ferrimagnetic state that was calculated, at 0 K. Its spins or orbitals then have less symmetry than the crystal, so the fit averages the force constants over their domains, and misses the harmonic forces by 0.4%. Heat that the spins carry is left out, and so is their scattering of phonons. That scattering would lower the lattice's part, above all where the spins are disordered. In our test at 300 K, MnF₂, MnO and MnTe, and NiO and Fe₂O₃ with a U, came out at 0.7 to 1.4 times their measured conductivities, but Cr₂O₃ at 3.4 times.", "The conductivity would be 15% higher without four-phonon scattering, and unchanged in the relaxation-time approximation.", "Our own correction for the longest sound waves, which phono3py's mesh samples poorly, gives 12% of the conductivity.", "Tunnelling isn't calculated again for the mean values without four-phonon scattering, with one isotope of each element and in grains, but is held at 0.60 W/(m K).", "By the fitted force constants, the lowest optical mode at Γ is 80 cm⁻¹, moving the atoms mostly along a, with 48% of its kinetic energy on Fe (29% on Fe1 and 19% on Fe2), 34% on O (10% on O1) and 18% on P; and the lowest mode of the waves that double the cell, at q = (0, 0, 1/2), is 49 cm⁻¹, moving the atoms mostly along a, with 48% of its kinetic energy on Fe (30% on Fe2 and 18% on Fe1), 34% on O and 18% on P.", "At 600 K its phonons are strongly damped. Heat then also shifts their frequencies, which is left out, and can change the value by a third or more.", "A separate calculation of its harmonic spectrum, by frozen waves, found no imaginary mode at its own wavevectors.", "The remaining notes are on the crystal's structure and ground state.", "The magnetic order is undecided, since the lowest states are too close to rank with confidence."]}, "run_times": {"this_property": ["Drawing of randomly displaced supercells: 2 s on 4 vCPUs (Intel Xeon).", "r²SCAN+U single point, 74 runs (spin-polarised): from 37 s (104 atoms, 2 k-points) to 2.8 min (130 atoms, 6 k-points) on 16 vCPUs, summing to 1.7 h.", "PBEsol+U single point, 2 runs (26 atoms, 36 k-points, spin-polarised): 33 to 37 s each on 4 vCPUs (AMD EPYC).", "PBEsol+U single point (26 atoms, 120 k-points, spin-polarised): 62 s on 16 vCPUs (Intel Xeon).", "PBEsol+U search for the lowest filling of the orbitals (26 atoms, 8 k-points, spin-polarised, light settings): 38 s on 4 vCPUs (AMD EPYC).", "PBEsol+U relaxation (26 atoms, 36 k-points, spin-polarised, 6 steps): 22 s on 16 vCPUs (AMD EPYC).", "PBEsol+U single point with band energies, 2 runs (26 atoms, 120 k-points, spin-polarised): 28 s (bands at 5 k-points) and 47 s (bands at 92 k-points) on 16 vCPUs (AMD EPYC).", "PBEsol+U DFPT permittivity and Born charges with their ground state (26 atoms, 36 k-points, spin-polarised): 7.1 min on 16 vCPUs (AMD EPYC).", "phono3py and FourPhonon, phonon Boltzmann transport with three-phonon scattering and randomly sampled four-phonon processes, after a fit of force constants to given forces (26 atoms, 189 three-phonon q-points): 6.5 min on 16 vCPUs (Intel Xeon).", "Together these used 31 vCPU-hours."]}}